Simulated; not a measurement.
{"material": "amorphous P₂O₅", "nominal_atomic_percent": {"O": 71.43, "P": 28.57}, "how_its_cells_were_made": "The learned potential PET-MAD-S 1.6 cooled 6 melts of about 98 atoms (starting temperature 2600 to 3500 K) at 58 to 77 K/ps, with its pressure corrected to DFT's, to 45% of their starting temperature, and then to 300 K in a few ps. VASP, in r²SCAN+rVV10 without spin, then relaxed each glass's atoms and volume at 0 K. Springs kept the hot anions from pairing. So fast a quench leaves more disorder than a real glass has, and the composition may really crystallise or unmix.", "cell": "Number 2 of 6. One cell's values scatter about the glass's.", "atoms_in_the_cell": {"O": 70, "P": 28}, "structure": {"method": "A learned potential's quench, last relaxed in r²SCAN+rVV10 by our DFT code.", "cubic_cell_side_angstrom": 10.922, "positions_angstrom": {"O": [[8.8, 8.37, 1.79], [2.98, 8.11, 8.91], [5.27, 6.89, 2.37], [0.25, 10.41, 8.07], [4.19, 6.31, 4.6], [7.15, 1.5, 0.65], [2.47, 3.48, 9.41], [3.47, 2.03, 0.42], [0.07, 9.63, 2.23], [9.16, 0.12, 3.93], [5.46, 7.99, 9.69], [6.94, 8.74, 6.68], [3.62, 4.48, 2.97], [5.24, 1.97, 3.14], [3.37, 10.17, 7.53], [3.5, 7.14, 0.17], [8.18, 8.64, 8.93], [6.46, 4.15, 2.39], [1.93, 10.03, 5.13], [8.81, 10.25, 6.97], [4.11, 8.69, 3.77], [8.77, 6.07, 8.27], [7.78, 4.23, 0.18], [4.7, 3.96, 7.56], [6.22, 7.7, 4.62], [5.39, 4.11, 4.58], [0.01, 7.56, 8.87], [3.99, 5.94, 9.02], [0.75, 0.84, 3.7], [10.44, 6.45, 2.46], [2.9, 4.34, 5.46], [2.9, 4.52, 0.63], [1.05, 7.44, 0.23], [9.62, 2.05, 0.32], [7.59, 4.04, 7.23], [4.82, 9.82, 1.53], [1.26, 7.65, 4.4], [6.6, 10.53, 8.21], [2.91, 10.76, 2.99], [4.68, 0.97, 8.76], [8.9, 3.76, 2.47], [8.71, 1.89, 6.78], [10.67, 0.68, 5.92], [0.39, 2.04, 9.46], [8.63, 0.42, 9.66], [1.15, 3.9, 2.47], [9.05, 3.14, 9.02], [2.21, 6.27, 2.11], [6.8, 6.25, 6.57], [10.66, 9.13, 5.87], [9.57, 6.79, 0.07], [2.52, 8.69, 1.84], [1.83, 8.31, 6.81], [2.35, 1.38, 8.09], [6.81, 2.09, 8.5], [6.38, 5.38, 8.9], [8.91, 10.77, 1.22], [10.0, 2.51, 4.31], [2.82, 10.6, 10.0], [10.75, 4.25, 10.57], [8.92, 4.75, 4.86], [10.23, 9.16, 10.79], [2.89, 1.44, 5.0], [8.66, 7.5, 5.23], [7.46, 2.74, 4.21], [0.95, 3.39, 7.35], [4.36, 7.98, 6.75], [7.97, 6.05, 1.9], [5.69, 1.13, 6.36], [4.79, 3.9, 10.13]], "P": [[3.75, 9.56, 2.46], [7.54, 5.51, 7.78], [1.16, 8.66, 5.41], [3.92, 4.73, 4.53], [3.23, 8.6, 7.41], [6.06, 3.08, 3.54], [10.24, 0.95, 4.41], [2.28, 7.4, 1.08], [3.4, 3.3, 10.67], [10.36, 10.36, 6.87], [4.97, 4.71, 8.76], [8.38, 0.93, 0.1], [5.0, 7.34, 3.73], [7.72, 9.48, 7.85], [8.15, 2.69, 7.84], [2.32, 4.65, 2.1], [7.78, 4.48, 1.6], [1.47, 2.64, 8.46], [9.82, 9.56, 1.38], [3.25, 0.27, 8.76], [9.31, 6.87, 1.67], [4.15, 7.37, 9.66], [10.59, 7.74, 10.25], [5.93, 0.97, 7.77], [8.85, 3.55, 4.07], [7.32, 7.53, 5.75], [10.19, 2.98, 10.15], [2.17, 0.42, 4.28]]}}, "density": {"method": "The volume that VASP's r²SCAN+rVV10 gave after the learned potential's quench.", "known_error": "It was 4% from the measured density (root mean square) in 45 oxide glasses and dense films.", "g_per_cm3": 2.53}, "thermal_conductivity": {"method": "Calculated by the harmonic theory of Allen and Feldman, in r²SCAN+rVV10 without spin, by our plane-wave PAW DFT code. That relaxed the cell's atoms again at its volume, to 0.003 eV/Å, and found its force constants by perturbation theory, at 500 eV and Γ. They were interpolated to 4×4×4 wavevectors, with the long-ranged forces of the Born charges. A mode's diffusivity sums its couplings to the others by the heat flux, and we gave that sum's delta function a Gaussian's standard deviation of 1.5 meV, which is four spacings of the lower half of the modes. The modes have Bose–Einstein statistics, and the structure is frozen at every temperature. Anharmonicity, the long free paths of sound waves, any electrons' heat and a film's interfaces are left out.", "known_error": "It usually reads low, and it failed its check on films. For about 55 bulk oxide glasses at room temperature, it gave a median 0.8 of the measured value, and 0.65 to 1.1 for eight in ten. About a quarter of those were measured as diffusivities, which we multiplied by our own heat capacities. For 19 oxide and nitride films the median was 0.8 too, but that range was 0.5 to 1.6, and it predicted the changes between one laboratory's films no better than assuming none. In–Zn and In–Ga–Zn oxides read 0.45 to 0.75, and no oxide of Hf or Zr could be checked. Other temperatures are nearly unchecked, and the cold values can be much lower still, as Si₃N₄'s was at 100 K.", "at_300_k_w_per_m_k": 0.57, "along_x_y_and_z_at_300_k_w_per_m_k": [0.6, 0.639, 0.472], "by_temperature_w_per_m_k": {"100 K": 0.283, "150 K": 0.385, "200 K": 0.463, "250 K": 0.523, "300 K": 0.57, "400 K": 0.638, "500 K": 0.682, "600 K": 0.712}}, "dielectric_response": {"method": "Perturbation theory in r²SCAN+rVV10 by our DFT code, on a shifted 2×2×2 mesh, with the ions' part from the harmonic modes at Γ. One soft mode can dominate that part in a cell.", "known_error": "These weren't themselves checked against measurements. In 356 oxide cells both constants were a median 2% above those of a method in VASP, whose static constant erred by about 25% against measured oxides. That one was 1.6 to 1.8 times too high for five of nine films with much La or Zr, and only 0.4 to 0.6 of the four highest measured constants, those of Nb₂O₅, SrTa₂O₆, LaLuO₃ and a bismuth borate.", "electronic_dielectric_constant": 2.38, "static_dielectric_constant": 5.18, "mean_born_charges_e": {"O": -1.42, "P": 3.55}}, "run_times": ["r²SCAN+rVV10 relaxation, perturbation theory with a field and Allen–Feldman sums in our DFT code (98 atoms): 582 s on 16 vCPUs (AMD EPYC)."]}